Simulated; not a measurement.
{"step": "CH2C* → CHC* + H*", "face": "hexagonal MoSi₂(10-11)", "about": "Part of a network of reactions for the thermal atomic layer deposition of MoSi2 on itself. The slab was cut from the crystal at rev-vdW-DF2's lattice (a = 4.612, c = 6.600 Å), and is 6.8 Å thick, with its lowest 45% of atoms held and Si outermost. In rev-vdW-DF2 it had the lowest surface energy, by only 0.7%, of 24 endings of 6 low-index faces that aren't polar, each in its smallest cell, at chemical potentials midway between those of the film's equilibria with its two neighbouring solids. In rev-vdW-DF2's tests of this slab with Cl, CO and an adatom, a finer k-mesh than the energies' moved an energy of adsorption by up to 0.02 eV (1.5%), a wider cell (where the site was the same) by 0.02 eV (1.3%), and more held layers by 0.03 eV (2.0%), where the percentages are of those energies' mean size. The solid MoSi2 of a cycle's reactions is the usual form, against which this one's static energy is +0.028 eV an atom in rev-vdW-DF2. The film is taken to be this form of the crystal, though it may grow in another, or be amorphous.", "method": "Plane-wave PAW DFT in our DFT code. rev-vdW-DF2 made the structures and vibrations, from starts that learned potentials proposed, and r²SCAN+rVV10, optB88-vdW and RPBE are single points on those structures. optB88-vdW is close kin to rev-vdW-DF2, so their agreement shows little, and RPBE has no dispersion, so it binds large fragments too weakly. A star marks what is adsorbed. Each fragment is alone in its cell on a clean face, where a film that grows is crowded and rough. Energies are electronic, with no zero-point energy unless they say so. The slab is Mo18Si42, with its lowest 27 atoms held, in a cell of 1.07 nm² by 22.5 Å, with a dipole correction. Its k-mesh is 2×2 shifted for structures and 3×3 for energies, which are extrapolated from a Gaussian smearing of 0.2 eV. Each energy had a search for lower electronic states. rev-vdW-DF2's also tested for a magnet, and the other methods have spin only where it found one. Wavenumbers are with the slab held still, so by the reduced mass the stretch of a bond to one of its atoms is too low, by up to about half where that atom is much the lighter. Reactants and products are each at their lowest found, and apart, from runs that aren't among those timed here. Atoms count as bonded within 1.22 times the sum of their covalent radii plus 0.1 Å, and hollows of different stacking aren't told apart.", "search": "The learned potential PET-MAD began 18 scans and 40 guesses with the bonds half made, and refined the lowest, which it also tried at 24 other places. Another learned potential climbed from 32 copies of the lowest tops. DFT tried 2 of the lowest paths, and a lower one may exist. Moves between sites and conformers are taken to be faster than the step. One calculator jumped between all these structures, which is the likely cause of any warning on its trajectory's energy.", "known_errors": ["Against 15 barriers of small molecules on Ru, Rh, Ir and NiAl, derived from measurements (three are those of functionals that match molecular beams, one of them RPBE), the mean absolute error was 0.41 eV (46% of the mean size) in rev-vdW-DF2, 0.50 (55%) in r²SCAN+rVV10, 0.35 (39%) in optB88-vdW and 0.16 (18%) in RPBE. On average rev-vdW-DF2 put the 7 from the gas 0.56 eV (77%) too low, the 5 splittings on the surface 0.29 eV (31%) too low and the 3 recombinations 0.28 eV (22%) too high. In rev-vdW-DF2, 29 differences between them of over 0.2 eV (0.87 on average) were 58% off, and 86% had the right sign. So rev-vdW-DF2 missed our pass mark (0.2 eV and 25%, with differences under 50% off and 85% right in sign). RPBE met it. Trends between faces are barely tested. No measured case had a halogen, a precursor or a large ligand, or was on Mo or a silicide.", "A random 162 steps were searched again on PET-MAD alone, about three times as hard and from another seed. In rev-vdW-DF2 its top was over 0.1 eV lower (about 14% of a typical barrier) in 24, and that much higher in 11. Only 10 of the lower ones were converged saddles that lead to the products, and those were at most 0.5 eV lower.", "As a test of the program alone, VASP made r²SCAN+rVV10 single points on the same structures for 1099 steps of smaller fragments without spin. Its barriers differed from our DFT code's by a mean 0.004 eV (0.6% of their mean size), and by at most 0.03."], "outcome": "The top is a saddle that was converged on DFT's forces, with a negative curvature along its mode. DFT relaxations from its two sides gave the structures before and after it. Those could stop at 0.05 eV/Å, so either may be a shelf and no true minimum.", "top_above_the_reactants_eV": {"rev-vdW-DF2": 1.41, "r²SCAN+rVV10": 1.39, "optB88-vdW": 1.47, "RPBE": 1.57, "range": "0.18 eV, 12% of their mean size (0.08 eV without RPBE)"}, "reaction_energy_eV": {"rev-vdW-DF2": -0.06, "r²SCAN+rVV10": -0.18, "optB88-vdW": -0.04, "RPBE": 0.16, "range": "0.34 eV, 309% of their mean size (0.14 eV without RPBE)", "signs": "differ, but only by RPBE's"}, "rates": {"about": "By transition-state theory, at kT/h over the highest in free energy of the top and the two sides, with no tunnelling, diffusion or count of equivalent paths. Where two fragments meet, a constant is per site, and is to be multiplied by both coverages. The adsorbate's atoms vibrate harmonically on a rigid slab, with imaginary modes and those under 50 cm⁻¹ raised to that, which understates the entropy of what is loosely bound.", "°C": [200, 300, 400], "forward": {"rev-vdW-DF2_zero_point_change_to_the_top_eV": -0.18, "rev-vdW-DF2_prefactor_over_the_top_at_300_°C_per_s": "5.7e+12", "log10_rate_constant_per_s": {"rev-vdW-DF2": [-0.5, 1.9, 3.5], "r²SCAN+rVV10": [-0.2, 2.1, 3.7], "optB88-vdW": [-1.0, 1.4, 3.2], "RPBE": [-2.1, 0.5, 2.4], "range": [1.9, 1.6, 1.3], "range_without_RPBE": [0.8, 0.7, 0.5]}}, "backward": {"rev-vdW-DF2_zero_point_change_to_the_top_eV": -0.07, "rev-vdW-DF2_prefactor_over_the_top_at_300_°C_per_s": "1.2e+13", "log10_rate_constant_per_s": {"rev-vdW-DF2": [-2.0, 0.7, 2.6], "r²SCAN+rVV10": [-3.0, -0.2, 1.9], "optB88-vdW": [-2.3, 0.4, 2.4], "RPBE": [-1.2, 1.4, 3.1], "range": [1.8, 1.6, 1.2], "range_without_RPBE": [1.0, 0.9, 0.7]}}}, "in_rev-vdW-DF2": {"apart": {"CH2C*": "C to 1 Mo and 2 Si; C to 1 Mo", "CHC*": "C to 1 Mo and 2 Si; C to 1 Mo and 1 Si", "H*": "H to 1 Mo and 1 Si"}, "along_the_path": {"before": {"eV_against_the_top_on_the_structures_mesh": -1.16, "parting_C2–H3_Å": 1.1, "bonded": "C to 1 Mo and 2 Si; C to 1 Si"}, "top": {"eV_against_the_top_on_the_structures_mesh": 0.0, "parting_C2–H3_Å": 1.59, "bonded": "C to 1 Mo and 2 Si; C to 1 Si; H to 1 Si"}, "after": {"eV_against_the_top_on_the_structures_mesh": -1.19, "parting_C2–H3_Å": 3.54, "bonded": "C to 1 Mo and 2 Si; C to 1 Mo and 1 Si; H to 1 Si"}}, "at_the_top": {"bonds_to_the_slab_Å": {"C1–Si(s)": [1.84, 1.86], "C1–Mo(s)": [2.26], "C2–Si(s)": [1.9], "H3–Si(s)": [1.71]}, "own_bonds_Å": {"C1–C2": 1.43, "C2–H4": 1.1}, "bader_charge_e": -2.45, "bader_charges_e": {"C1": -1.56, "C2": -0.72, "H3": -0.24, "H4": 0.06}, "work_function_eV": {"clean": 5.07, "with_it": 4.87}, "d_band_centre_of_the_bonded_atoms_when_clean_eV": -0.28, "largest_move_of_a_slab_atom_Å": 0.4, "wavenumbers_cm-1": "1177i 264 421 454 575 666 771 895 1119 1131 1239 2967", "structure_Å": "C1 0.00 0.00 0.15; C2 -1.32 0.18 0.66; H3 -1.58 -1.31 1.13; H4 -1.48 0.91 1.47; Mo(s) -0.50 1.22 -1.69; Si(s) 0.50 -1.27 -1.08; Si(s) 1.52 1.08 0.11; Si(s) -2.74 -0.10 -0.58; Si(s) -1.70 -2.69 0.14"}}, "run_times": ["a search for a fragment's poses with the learned potential PET-MAD (64 atoms): 102 s on 16 vCPUs (AMD EPYC).", "a search for a step's saddles with the learned potential PET-MAD (64 atoms): 671 s on 16 vCPUs (AMD EPYC).", "rev-vdW-DF2 search for a saddle and its ends in our DFT code, with the learned potential PET-MAD choosing the steps (64 atoms): 528 s on 16 vCPUs (Intel Xeon).", "rev-vdW-DF2 relaxation of a slab in our DFT code (60 atoms): 35 s on 16 vCPUs (Intel Xeon).", "rev-vdW-DF2 single point on a slab in our DFT code, with a search for lower electronic states, 3 runs (60 to 64 atoms): 17 to 202 s each on 16 vCPUs (AMD EPYC, Intel Xeon).", "r²SCAN+rVV10 single point on a slab in our DFT code, with a search for lower electronic states, 2 runs (60 to 64 atoms): 61 to 78 s each on 16 vCPUs (AMD EPYC).", "optB88-vdW single point on a slab in our DFT code, with a search for lower electronic states, 2 runs (60 to 64 atoms): 66 to 101 s each on 16 vCPUs (Intel Xeon).", "RPBE single point on a slab in our DFT code, with a search for lower electronic states, 2 runs (60 to 64 atoms): 29 to 34 s each on 16 vCPUs (AMD EPYC, Intel Xeon).", "searches for saddles and their ends with a learned potential, and not DFT (64 atoms): 22 s on one shared H100.", "rev-vdW-DF2 force constants of an adsorbate by finite differences in our DFT code (64 atoms): 238 s on 16 vCPUs (AMD EPYC)."]}